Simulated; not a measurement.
{"formula": "Ca2Ir3AuGe4", "space_group": "P-4m2", "property": "Bader charges", "method": {"name": "r²SCAN, with Bader's analysis of the density", "program": "our DFT code", "known_error": "In our tests on over 100 crystals, our DFT code's and VASP's mean charges of an element differed by 0.01 e in the median, and by about 0.3 e at most, in perchlorates, where our DFT code's match a calculation with all the electrons."}, "notes": ["Sites are numbered by element in the order of the structure's list, and are given only where an element's atoms differ by 0.05 e or more.", "A Bader charge is not an oxidation state: in a salt it's usually smaller, and in an alloy it also counts how the atoms share the space.", "Our own script averages the atoms' charges, and gives any maximum of the density on a bond between two like atoms of a non-metal or metalloid to those atoms.", "Electrons between the atoms, as in an electride, count as an atom's unless the density has a maximum there.", "The values leave out spin–orbit coupling."], "structure": {"cell": {"a": 4.241, "c": 10.288}, "sites": [["Ca", "2g", 0, 0.5, 0.2574], ["Ir", "1a", 0, 0, 0], ["Ir", "2g", 0, 0.5, 0.6254], ["Au", "1b", 0.5, 0.5, 0], ["Ge", "1c", 0.5, 0.5, 0.5], ["Ge", "1d", 0, 0, 0.5], ["Ge", "2g", 0, 0.5, 0.8604]], "relaxed_in": "r²SCAN", "starting_structure": "a calculated one from the Alexandria database"}, "values": {"mean_charges_e": {"Ca": 1.45, "Ir": -1.15, "Au": -0.63, "Ge": 0.3}, "charges_of_unlike_sites_e": {"Ir1": -0.81, "Ir2": -1.32, "Ge1": 0.37, "Ge2": 0.38, "Ge3": 0.23}, "mean_basin_volumes_Å3": {"Ca": 13.3, "Ir": 24.2, "Au": 22.0, "Ge": 15.9}}, "ground_state": {"method": "r²SCAN", "program": "our DFT code", "energy_above_hull_meV_per_atom": 109, "magnetic_order": "none"}, "run_times": {"this_property": ["Our DFT code, r²SCAN single point with Bader charges (10 atoms, 486 k-points): 70 s on 4 vCPUs (Intel Xeon)."]}}